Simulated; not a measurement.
{"formula": "K2NaFeO3", "space_group": "Cmme", "property": "orbital make-up of the electronic states", "method": {"name": "r²SCAN+U (U = 2.5 eV on Fe), with Löwdin's projections of the states", "program": "our DFT code", "known_error": "In our tests on eleven compounds of Cr to Ni, VASP's U, which acts on other orbitals than our DFT code's, gave the d states 1 to 9 points more of the valence edge, in one made the lowest empty state another band's, and moved the d states' centre up by up to 0.4 eV and the anion's p down by up to 0.6 in the five where those were compared, while another choice of orbitals often changes a share by 10 to 60% of itself."}, "notes": ["Our DFT code projects the states on free atoms' orbitals, made orthogonal by Löwdin's method, and our own script averages over energy, so counts and shares are approximate.", "A shell's centre is the mean energy of the middle 80% of its filled states, over all its element's atoms, and its marks are the means around their 10% and 90% points. Its count includes its share of the bonds, so a formally empty shell has one too.", "What a shell has below the lowest energy that is counted, as in the 2s bands of N, O and F, is left out, so its count can be short.", "Energies are from the valence-band top, and states are counted down to −12 eV, or −17 for K 3p. A shell may have gaps between its marks, so its centre is a mean and needn't be a level. Weight in a distant band can pull a mark far out, and the centre too.", "The U lowers the filled states of the shell that it acts on and raises the empty ones, so these figures depend on its size.", "The shares of the highest filled and the lowest empty state are means over any states that are degenerate with them. Those within 0.3 eV can differ, since a flatter band nearby can outweigh that state.", "The remaining notes are on the crystal's structure and ground state.", "In our tests on oxides, the gap in r²SCAN with a U missed measured ones by 0.5 eV on average, and was about as often too wide as too narrow.", "r²SCAN+U can choose the wrong magnetic order, or give one to a crystal that really has none."], "caution": "Some of these results are doubtful; see the notes after them.", "structure": {"cell": {"a": 6.209, "b": 10.982, "c": 6.671}, "sites": [["K", "4a", 0.25, 0, 0], ["K", "4g", 0, 0.25, 0.3433], ["Na", "4b", 0.25, 0, 0.5], ["Fe", "4g", 0, 0.25, 0.8342], ["O", "4e", 0.25, 0.25, 0], ["O", "8m", 0, 0.1063, 0.6862]], "relaxed_in": "r²SCAN+U (U = 2.5 eV on Fe)", "starting_structure": "a calculated one from the Materials Project"}, "values": {"filled_shells": {"K 3p": {"electrons_per_atom": 6.0, "centre_eV": -13.15, "lower_mark_eV": -13.5, "upper_mark_eV": -12.9}, "Fe 3d": {"electrons_per_atom": 5.8, "centre_eV": -4.58, "lower_mark_eV": -5.9, "upper_mark_eV": -0.9}, "O 2p": {"electrons_per_atom": 5.3, "centre_eV": -1.67, "lower_mark_eV": -4.0, "upper_mark_eV": -0.5}}, "shares_within_0.3_eV_of_the_valence_band_top_percent": {"O 2p": 76, "Fe 3d": 19, "the rest": 5}, "shares_within_0.3_eV_of_the_conduction_band_bottom_percent": {"Fe 3d": 25, "O 2p": 3, "the rest": 72}, "shares_of_the_highest_filled_state_percent": {"O 2p": 81, "Fe 3d": 16, "the rest": 3}, "shares_of_the_lowest_empty_state_percent": {"Fe 3d": 2, "O 2p": 1, "the rest": 98}}, "ground_state": {"method": "r²SCAN+U", "program": "our DFT code", "energy_above_hull_meV_per_atom": 0, "magnetic_order": "antiferromagnetic"}, "notes_on_the_results": {"notes": ["The highest energy at which K 3p holds most of the states is −12.63 eV, and the next band begins 6.55 eV above that.", "The rest of the states lies in shells that aren't named, such as most elements' outer s, or in no orbital, as between the atoms. At the conduction-band bottom it is so large that the named shells are a poor description. Most metals' empty p shells aren't projected on, so their neighbours' counts and shares take in part of that weight."]}, "run_times": {"this_property": ["Our DFT code, r²SCAN+U single point with density of states (28 atoms, 5×5×5 k-mesh, 10×10×10 k-mesh for the density of states, spin-polarised): 3.8 min on 16 vCPUs (AMD EPYC)."]}}